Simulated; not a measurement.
{"formula": "Sc4MgIr3", "space_group": "R-3m", "property": "electric field gradients and quadrupole couplings", "method": {"name": "r²SCAN", "program": "dft", "known_error": "These runs use's own PAW data, which differ from the ground state's."}, "notes": ["The gradients are for atoms at rest. Vzz is the tensor's principal value of largest size. A coupling is the size of eQVzz/h, for the isotope's tabulated quadrupole moment Q (Stone, IAEA, INDC(NDS)-0833, 2021). A site's number counts its element's sites in the structure's order.", "Spin–orbit coupling is left out, which can move the gradients at and beside Ir. In our tests it moved some heavy elements' by next to nothing, and Bi's in Bi₂Se₃ by over half."], "caution": "Some of these results are doubtful; see the notes after them.", "structure": {"cell": {"a": 4.605, "c": 22.812}, "sites": [["Sc", "6c", 0, 0, 0.129], ["Sc", "6c", 0, 0, 0.3799], ["Mg", "3a", 0, 0, 0], ["Ir", "3b", 0, 0, 0.5], ["Ir", "6c", 0, 0, 0.2523]], "relaxed_in": "r²SCAN", "starting_structure": "a guess, made by putting other elements into another crystal's structure, and relaxing or resizing it with learned potentials"}, "values": {"sites": {"Sc1": {"Vzz_1e21_V_per_m2": 1.61, "asymmetry": 0.0, "isotope": "45Sc", "quadrupole_coupling_size_MHz": 8.58, "highest_NQR_line_MHz": 1.84}, "Sc2": {"Vzz_1e21_V_per_m2": -1.7, "asymmetry": 0.0, "isotope": "45Sc", "quadrupole_coupling_size_MHz": 9.05, "highest_NQR_line_MHz": 1.94}, "Mg": {"Vzz_1e21_V_per_m2": -0.36, "asymmetry": 0.0, "isotope": "25Mg", "quadrupole_coupling_size_MHz": 1.72, "highest_NQR_line_MHz": 0.516}, "Ir1": {"Vzz_1e21_V_per_m2": 2.59, "asymmetry": 0.0, "Vzz_axis": "along c (towards a neighbouring Sc)", "isotope": "191Ir", "quadrupole_coupling_size_MHz": 51.1, "highest_NQR_line_MHz": 25.5}, "Ir2": {"Vzz_1e21_V_per_m2": -4.86, "asymmetry": 0.0, "Vzz_axis": "along c (towards a neighbouring Sc)", "isotope": "191Ir", "quadrupole_coupling_size_MHz": 95.8, "highest_NQR_line_MHz": 47.9}}}, "ground_state": {"method": "r²SCAN", "program": "dft", "energy_above_hull_meV_per_atom": 0, "magnetic_order": "none"}, "notes_on_the_results": {"notes": ["At Ir1, a coarser mesh of k-points changes the gradient by 15%.", "At Ir2, a coarser mesh of k-points changes the gradient by 8%.", "By Löwdin's projections in the DFT code, Ir1's d orbitals hold 8.15 electrons, and dxy + dx²−y² − (dxz + dyz)/2 − dz² is +0.03, with z along the axis of Vzz; Ir2's d orbitals hold 8.16 electrons, and dxy + dx²−y² − (dxz + dyz)/2 − dz² is 0.00, with z along the axis of Vzz. These counts move charge from anions to cations, so they compare only between sites with like neighbours, and to about 0.03 electron. A positive imbalance makes Vzz more positive, but uneven p orbitals, which aren't counted, often outweigh it.", "The gradient at Ir1 and Ir2 is less sure than the known error says.", "At Sc1, Sc2 and Mg, a coarser mesh of k-points may change the gradient by up to a quarter, or by 0.04 × 10²¹ V/m² where it is small."]}, "run_times": {"this_property": ["r²SCAN single point with electric field gradients (8 atoms, 2,916 k-points): 44 s on 4 vCPUs (Intel Xeon).", "r²SCAN single point with electric field gradients on a coarser k-mesh as a check (8 atoms, 1,372 k-points): 48 s on 4 vCPUs (Intel Xeon).", "r²SCAN single point (8 atoms, 784 k-points): 23 s on 4 vCPUs (AMD EPYC).", "Together these used 7.7 vCPU-minutes."]}}